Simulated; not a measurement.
{"formula": "TmPdGa2", "space_group": "Cmcm", "property": "relaxed structure and formation energy", "method": {"name": "r²SCAN", "program": "our DFT code", "known_error": "On compounds of trivalent lanthanides with 4f in the core in our tests, it missed measured volumes by 1.5% and five formation enthalpies by 0.1 eV per atom on average. Its competing phases and elements may have used one too. Put on one zero, their energies agreed within 0.13 meV per atom in nine of ten, but about one magnetic run in fifty ended in another state."}, "notes": ["A learned potential took the relaxation's first steps, and DFT finished it. No distortion of lower symmetry was looked for, except any that an order of spins or orbitals brings, so the crystal may be unstable against one.", "The hull is built from a list of measured and predicted phases of these elements, in the same method. Most of those were relaxed by a learned potential and then loosely by DFT, which in a few left the potential's cell as it was.", "The states at the Fermi level are averaged over about 0.1 eV.", "Our list of phases has no other structure of this formula, so none was compared.", "Tm is calculated as trivalent, with its 4f electrons held in the core, so their moment and levels are left out. Its PAW file is pslibrary's, regenerated with an added f projector that was set by agreement with VASP.", "Holding 4f in the core leaves false steps in formation energy from one lanthanide to the next. The energy above the hull mostly cancels these steps. A frozen 4f shell overstates the lanthanides' contraction. In our r²SCAN tests against measured cells, insulators' volumes were typically 2% too large with Pr or Nd and 1 to 2% too small with Dy to Tm, against 0.5% too large with Y, La or Lu."], "structure": {"cell": {"a": 4.36, "b": 9.983, "c": 6.539}, "sites": [["Tm", "4c", 0, 0.0874, 0.25], ["Pd", "4c", 0, 0.7987, 0.25], ["Ga", "8f", 0, 0.3726, 0.0535]], "relaxed_in": "r²SCAN", "before_relaxation": {"source": "a measured one from the Crystallography Open Database", "space_group": "Cmcm", "cell": {"a": 4.354, "b": 9.979, "c": 6.574}, "sites": [["Tm", "4c", 0, 0.0888, 0.25], ["Pd", "4c", 0, 0.8001, 0.25], ["Ga", "8f", 0, 0.3695, 0.06]]}}, "values": {"formation_energy_eV_per_atom": -0.859, "energy_above_hull_meV_per_atom": 0, "band_gap_eV": 0.0, "states_at_fermi_level_per_eV_per_atom": 0.35, "unenhanced_sommerfeld_coefficient_mJ_per_K2_per_mol_of_atoms": 0.83, "density_g_per_cm3": 9.68, "volume_Å3_per_atom": 17.79, "magnetic_order_without_4f_moments": "none", "dimensions_of_bonding": 3, "is_polar": false, "nearest_neighbours_Å": {"Ga–Ga": 2.57, "Pd–Ga": 2.62, "Tm–Pd": 2.88}, "neighbours": {"Tm": "3 Pd (1 at 2.88 and 2 at 3.03 Å) and 10 Ga (4 at 2.97, 2 at 3.12 and 4 at 3.32 Å)", "Pd": "6 Ga (2 at 2.62 and 4 at 2.64 Å) and 3 Tm (1 at 2.88 and 2 at 3.03 Å)", "Ga": "2 Ga at 2.57 and 2.64 Å, 3 Pd (1 at 2.62 and 2 at 2.64 Å) and 5 Tm (2 at 2.97, 1 at 3.12 and 2 at 3.32 Å)"}, "shortest_distances_of_other_pairs_Å": {"Tm–Tm": 3.71}, "lowest_mixture_of_other_formulas": [{"formula": "Tm3Pd3Ga8", "space_group": "Immm", "share_of_atoms": 0.446, "formation_energy_eV_per_atom": -0.76, "structure_is_from": "Alexandria"}, {"formula": "Tm4Pd7Ga6", "space_group": "Im-3m", "share_of_atoms": 0.309, "formation_energy_eV_per_atom": -0.904, "structure_is_from": "Alexandria"}, {"formula": "Tm3PdGa5", "space_group": "P-62m", "share_of_atoms": 0.245, "formation_energy_eV_per_atom": -0.836, "structure_is_by_analogy": true}], "energy_above_that_mixture_meV_per_atom": -36}, "measured": ["Measured at an unlisted temperature: a = 4.354 Å, b = 9.979 Å and c = 6.574 Å (Dopovidi Akademii Nauk Ukrains'koi RSR, Seriya B: Geologichni, Khimichni ta Biologichni Nauki, page 34, 1984; COD 1523730). The relaxed volume is 0.4% smaller. In the measured cell, the relaxed fractional coordinates put every atom within 0.06 Å of its measured place.", "Measured: volume 17.85 Å³/atom (diffraction)."], "notes_on_the_results": {"notes": ["The formation energy is relative to hcp Tm (taken without spin, though weak 5d moments would lower it by about 25 meV per atom), fcc Pd (ferromagnetic in r²SCAN, unlike the real metal; the moments lower it by about 10 meV per atom) and α-Ga.", "The relaxed crystal is itself among the listed phases, one from the Materials Project, and the Materials Project or the COD lists a sample in its space group.", "No lower state came from starting with parallel or opposed spins."]}, "run_times": {"relaxation_and_ground_state": ["Our DFT code, r²SCAN single point, 8 runs (8 atoms): from 8 s (240 k-points, light settings) to 17 s (600 k-points) on 4 vCPUs (AMD EPYC), summing to 1.8 min.", "Our DFT code, r²SCAN single point, 4 runs (16 atoms, spin-polarised, light settings): from 12 s (120 k-points) to 17 s (160 k-points) on 16 vCPUs (AMD EPYC), summing to 57 s.", "Our DFT code, r²SCAN relaxation (8 atoms, 300 k-points, 6 steps): 8 s on 16 vCPUs (AMD EPYC).", "Our DFT code, r²SCAN single point with band energies (8 atoms, 288 k-points, bands at 262 k-points): 9 s on 16 vCPUs (AMD EPYC).", "Together these used 27 vCPU-minutes."]}}